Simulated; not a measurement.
{"formula": "PrCd3P3", "space_group": "P6_3/mmc", "property": "band gap under pressure", "method": {"name": "r²SCAN, from cells of slightly less and more volume with the shape and atoms relaxed, at 0 K", "program": "our DFT code", "known_error": "In our tests of r²SCAN on nine mostly stiff crystals without moments, the gap's dE/d ln V was on average 1.0 eV from the measured one and its dE/dP 7 meV per GPa, though a soft crystal's error per GPa can be many times that; none of those tests used our PAW files with 4f in the core."}, "notes": ["With 4f held in the core, the band edges are those of the other electrons, and the real crystal may have a 4f level between them.", "The remaining notes are on the crystal's structure and ground state.", "Pr is calculated as trivalent, with its 4f electrons held in the core, so their moment and levels are left out. Its PAW file is pslibrary's, regenerated with an added f projector that was set by agreement with VASP."], "values": {"gap_slope_with_pressure_meV_per_GPa": -28.6, "gap_slope_with_log_volume_eV": 1.92, "least_direct_gap_slope_with_log_volume_eV": -3.02, "hydrostatic_bulk_modulus_GPa": 67.0}, "structure": {"cell": {"a": 4.294, "c": 21.169}, "sites": [["Pr", "2a", 0, 0, 0], ["Cd", "2c", "1/3", "2/3", 0.25], ["Cd", "4f", "1/3", "2/3", 0.6274], ["P", "2d", "1/3", "2/3", 0.75], ["P", "4f", "1/3", "2/3", 0.0792]], "relaxed_in": "r²SCAN", "starting_structure": "a measured one from the Crystallography Open Database"}, "ground_state": {"method": "r²SCAN", "program": "our DFT code", "energy_above_hull_meV_per_atom": 0, "band_gap_eV": 0.63, "magnetic_order_without_4f_moments": "none"}, "notes_on_the_results": {"notes": ["With 2% less and more volume (steps of 0.02 in ln V), and the shape and atoms relaxed, the pressure changes by +1.40 and −1.28 GPa, which is a bulk modulus of 67.0 GPa. Each 1% of volume changes a by 0.28% and c by 0.44%.", "The r²SCAN gap changes by −37 meV when squeezed and by +40 meV when stretched, so dE/d ln V is 1.92 eV and dE/dP is −28.6 meV per GPa.", "The least direct gap changes by +57 meV when squeezed and by −64 meV when stretched, so its dE/d ln V is −3.02 eV and its dE/dP is 45.1 meV per GPa.", "The remaining notes are on the crystal's structure and ground state.", "At its size, the gap in r²SCAN is typically 20 to 40% too narrow, by our tests, and can be under half the real one."]}, "run_times": {"this_property": ["Our DFT code, r²SCAN relaxation in a fixed cell, 5 runs (14 atoms, 162 k-points): from 8 s (1 step) to 17 s (2 steps) on 16 vCPUs (AMD EPYC), summing to 68 s.", "Our DFT code, r²SCAN single point with band energies, 3 runs (14 atoms, bands at 27 k-points): from 21 s to 25 s (both of those: 98 k-points) on 4 vCPUs (AMD EPYC), summing to 69 s.", "Together these used 23 vCPU-minutes."]}}